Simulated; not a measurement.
{"material": "amorphous Al₄₃Hf₂₆La₁₇Sc₁₄ oxide", "family": "amorphous high-κ oxides", "design": {"base": "Al", "second": "Hf", "second_percent": 26, "third": "Sc", "third_percent": 14, "fourth": "La", "fourth_percent": 17, "nitrogen": 0}, "nominal_atomic_percent": {"Al": 16.35, "Hf": 9.89, "La": 6.46, "O": 61.98, "Sc": 5.32}, "method": "One cell of this glass, which learned potentials quenched from the melt and DFT then relaxed. One cell's values scatter about the glass's. Springs kept the hot anions from pairing. So fast a quench leaves more disorder than a real glass has, and the composition may really crystallise or unmix. VASP then calculated the cells in r²SCAN+rVV10 at one k-point, without spin. A cell counts as relaxed if no force is over 0.15 eV/Å. A learned potential proposes how the ions follow a strain or a field, and directions in which it slides are pinned. That can leave one cell's modulus a fifth too high. The moduli are Voigt's averages, an upper bound. Neighbours are counted within 1.32 times the cation's usual distance to its three nearest anions, and their means are over the cations. The mean bond length averages each kind of bond's median. The formation energy is from the elements' crystals and molecules, whose runs had their own cutoff and k-meshes, with no correction. The electrons' responses are plain r²SCAN's. The spectrum is of independent electrons on a finer mesh, with the empty bands raised by HSE06's shift. Tauc's line is fitted where α is 30,000 to 200,000 per cm, and no gap is given where it ends well below the cells' lowest transitions. The index is at 633 nm, from ε∞ in a finite field, with that spectrum's dispersion.", "check_against_measurements": {"summary": "Against measurements on dense films and bulk glasses of oxides and oxynitrides, this method's mean error, and its root-mean-square error in a change, were: density 1% low and 5% (45 cases); Young's modulus 18% low and 21% (29 cases); index 1% high and 3% (34 cases); dielectric constant κ 3% low and 37% (76 cases); Tauc gap 13% low and 23% (31 cases, and 1 with no value). Over amorphous materials of all sorts, they were 1% high and 2% for 50 bond lengths, and 1% high and 13% for 53 coordination numbers. No formation energy or thermal conductivity was compared.", "properties": {"density": {"bar": "met", "least_change_taken_as_resolved": "12%"}, "Young's modulus": {"bar": "missed, with an error in a change of 21% (23% among films), against a bar of 11% and 64% for predicting no change", "least_change_taken_as_resolved": "26%"}, "refractive index": {"bar": "missed, with an error in a change of 4.1% among films, against a bar of 3.5% and 19% for predicting no change", "least_change_taken_as_resolved": "7%"}, "dielectric constant κ": {"bar": "missed, with an error in a change of 37% (45% among films), against a bar of 15% and 90% for predicting no change", "least_change_taken_as_resolved": "57%"}, "Tauc gap": {"bar": "missed, with an error in a change of 23%, against a bar of 9% and 39% for predicting no change", "least_change_taken_as_resolved": "26%"}, "mean bond length": {"bar": "missed, with an error in a change of 2.7% among films, against a bar of 2% and 22% for predicting no change", "least_change_taken_as_resolved": "4%"}, "mean coordination number": {"bar": "missed, with an error in a change of 13% (15% among films), against a bar of 10% and 69% for predicting no change", "least_change_taken_as_resolved": "17%"}}}, "atoms_in_the_cell": {"Al": 17, "Hf": 10, "La": 6, "O": 62, "Sc": 5}, "density_g_per_cm3": 5.5, "youngs_modulus_gpa": 113.189, "mean_coordination": 5.395, "mean_bond_length_angstrom": 2.057, "formation_energy_ev_per_atom": -3.53, "bulk_modulus_gpa": 96.874, "shear_modulus_gpa": 43.359, "failures": [], "structure_from_the_learned_potential": {"cubic_cell_side_angstrom": 10.913, "positions_angstrom": {"Al": [[1.005, 9.197, 10.294], [8.573, 3.179, 4.113], [3.123, 1.72, 1.075], [3.554, 2.615, 8.825], [1.328, 4.496, 6.992], [6.24, 10.092, 3.595], [3.091, 8.001, 6.557], [5.633, 3.695, 3.78], [3.543, 10.412, 8.465], [10.538, 5.932, 9.849], [8.709, 8.42, 3.849], [8.964, 0.34, 3.188], [1.686, 9.666, 2.262], [4.116, 9.779, 1.521], [2.605, 5.82, 8.981], [6.21, 1.047, 1.226], [9.661, 4.003, 7.058]], "Hf": [[0.198, 9.619, 5.506], [4.349, 5.308, 6.465], [0.099, 3.419, 1.296], [9.861, 8.075, 1.189], [7.636, 5.748, 8.586], [8.593, 3.075, 10.231], [9.017, 9.015, 8.802], [6.447, 1.018, 8.984], [6.65, 3.145, 6.7], [2.335, 3.875, 3.682]], "La": [[4.966, 6.787, 3.196], [0.76, 1.166, 8.894], [3.6, 1.202, 5.519], [5.009, 4.412, 0.253], [6.249, 8.464, 10.63], [6.175, 9.559, 6.693]], "O": [[9.549, 2.007, 3.159], [7.754, 10.452, 8.424], [0.364, 7.107, 2.338], [2.858, 4.172, 8.219], [5.193, 2.612, 9.341], [3.139, 5.453, 2.498], [2.664, 2.147, 10.316], [5.347, 10.569, 0.54], [10.706, 5.203, 6.07], [6.079, 6.626, 0.978], [6.122, 1.147, 6.979], [4.66, 3.219, 6.47], [8.656, 4.815, 3.564], [8.085, 4.829, 6.858], [5.847, 5.06, 7.833], [9.732, 8.942, 6.943], [3.469, 6.785, 7.806], [7.054, 7.719, 8.522], [1.95, 2.723, 1.916], [2.884, 0.088, 1.801], [7.212, 4.68, 10.297], [9.542, 4.484, 8.953], [7.816, 2.525, 8.366], [7.233, 8.975, 4.541], [10.003, 7.729, 4.83], [8.471, 8.933, 10.806], [2.461, 4.819, 5.629], [6.898, 2.806, 4.618], [5.346, 9.051, 2.533], [4.834, 2.143, 1.307], [9.251, 6.361, 0.226], [2.43, 9.92, 9.668], [9.246, 9.598, 2.619], [7.154, 0.439, 2.685], [7.327, 1.549, 10.867], [5.496, 5.128, 4.821], [4.089, 2.887, 3.81], [9.66, 10.911, 4.798], [8.574, 7.161, 2.625], [9.175, 2.839, 5.761], [2.913, 8.439, 1.615], [3.257, 5.967, 10.561], [0.664, 4.931, 0.169], [3.656, 9.61, 6.915], [9.016, 3.817, 1.142], [0.943, 5.807, 8.332], [6.155, 4.432, 2.292], [0.332, 3.028, 7.301], [1.396, 9.824, 3.937], [0.757, 0.288, 6.576], [4.223, 7.273, 5.44], [1.36, 8.089, 6.379], [10.688, 9.99, 9.322], [0.609, 7.49, 10.482], [5.188, 10.675, 4.798], [5.217, 10.252, 8.896], [0.447, 4.435, 3.075], [9.513, 6.943, 8.597], [0.473, 9.649, 1.013], [1.61, 2.293, 4.718], [10.424, 2.215, 10.599], [3.101, 1.159, 7.935]], "Sc": [[7.891, 5.472, 1.577], [10.803, 1.699, 5.414], [1.906, 6.451, 1.164], [10.623, 7.062, 6.889], [10.253, 5.949, 3.794]]}}, "structure_relaxed_by_dft": {"cubic_cell_side_angstrom": 10.904, "positions_angstrom": {"Al": [[1.005, 9.183, 10.283], [8.568, 3.172, 4.105], [3.118, 1.717, 1.063], [3.571, 2.627, 8.785], [1.317, 4.492, 6.984], [6.244, 10.078, 3.58], [3.083, 7.997, 6.551], [5.628, 3.683, 3.778], [3.548, 10.411, 8.459], [10.528, 5.921, 9.848], [8.709, 8.414, 3.842], [8.966, 0.343, 3.176], [1.674, 9.653, 2.26], [4.106, 9.768, 1.537], [2.589, 5.813, 8.98], [6.206, 1.051, 1.218], [9.642, 3.994, 7.054]], "Hf": [[0.195, 9.61, 5.513], [4.327, 5.303, 6.468], [0.082, 3.401, 1.313], [9.856, 8.066, 1.187], [7.633, 5.746, 8.585], [8.59, 3.072, 10.22], [9.003, 9.008, 8.797], [6.455, 1.022, 8.965], [6.637, 3.157, 6.699], [2.332, 3.858, 3.676]], "La": [[4.956, 6.775, 3.207], [0.772, 1.159, 8.892], [3.603, 1.193, 5.514], [4.995, 4.412, 0.254], [6.248, 8.463, 10.633], [6.183, 9.565, 6.682]], "O": [[9.55, 2.014, 3.134], [7.757, 10.456, 8.39], [0.368, 7.107, 2.352], [2.856, 4.18, 8.199], [5.212, 2.627, 9.304], [3.144, 5.438, 2.499], [2.688, 2.162, 10.292], [5.333, 10.562, 0.553], [10.692, 5.194, 6.066], [6.062, 6.613, 0.97], [6.113, 1.153, 6.963], [4.641, 3.217, 6.488], [8.652, 4.811, 3.565], [8.076, 4.834, 6.848], [5.842, 5.075, 7.82], [9.723, 8.925, 6.938], [3.443, 6.779, 7.8], [7.05, 7.727, 8.515], [1.947, 2.717, 1.907], [2.87, 0.088, 1.793], [7.198, 4.667, 10.285], [9.526, 4.488, 8.946], [7.835, 2.524, 8.346], [7.234, 8.968, 4.537], [9.997, 7.732, 4.828], [8.473, 8.925, 10.8], [2.444, 4.807, 5.616], [6.896, 2.804, 4.616], [5.35, 9.029, 2.525], [4.829, 2.144, 1.296], [9.239, 6.348, 0.225], [2.428, 9.916, 9.66], [9.248, 9.59, 2.615], [7.156, 0.437, 2.669], [7.323, 1.545, 10.849], [5.489, 5.106, 4.828], [4.087, 2.877, 3.812], [9.654, 0.004, 4.791], [8.569, 7.155, 2.622], [9.169, 2.838, 5.75], [2.906, 8.43, 1.62], [3.241, 5.956, 10.557], [0.647, 4.924, 0.184], [3.666, 9.599, 6.914], [9.0, 3.815, 1.138], [0.928, 5.795, 8.337], [6.156, 4.421, 2.294], [0.324, 3.02, 7.301], [1.39, 9.806, 3.937], [0.762, 0.288, 6.584], [4.217, 7.258, 5.442], [1.355, 8.08, 6.377], [10.682, 9.977, 9.311], [0.591, 7.482, 10.484], [5.185, 10.668, 4.77], [5.221, 10.263, 8.898], [0.451, 4.441, 3.072], [9.501, 6.942, 8.6], [0.468, 9.637, 1.007], [1.602, 2.278, 4.707], [10.417, 2.212, 10.591], [3.108, 1.16, 7.925]], "Sc": [[7.879, 5.467, 1.574], [10.802, 1.699, 5.428], [1.895, 6.427, 1.185], [10.602, 7.055, 6.886], [10.246, 5.944, 3.799]]}}, "run_times": ["melt and quench on the learned potential PET-MAD-S 1.6 (with VASP's single points, to correct its pressure), 6 runs (97 to 100 atoms): 4,171 to 9,650 s each on 4 vCPUs (AMD EPYC, Intel Xeon).", "r²SCAN+rVV10 relaxation in VASP, 6 runs (97 to 100 atoms): 288 to 679 s each on 16 vCPUs (AMD EPYC, Intel Xeon).", "r²SCAN response to a field in VASP, 4 runs (100 atoms): 1,803 to 3,723 s each on 16 vCPUs (AMD EPYC, Intel Xeon).", "r²SCAN response to a field in VASP (again, by damped steps, as the Born charges had missed their sum rule) (100 atoms): 3,499 s on 16 vCPUs (AMD EPYC).", "r²SCAN+rVV10 force constants in VASP, 4 runs (100 atoms): 659 to 1,227 s each on 16 vCPUs (AMD EPYC, Intel Xeon).", "r²SCAN+rVV10 elastic constants in VASP, 6 runs (97 to 100 atoms): 1,225 to 2,346 s each on 16 vCPUs (AMD EPYC, Intel Xeon).", "HSE06 levels in VASP, 4 runs (100 atoms): 306 to 468 s each on 16 vCPUs (AMD EPYC).", "r²SCAN optical spectrum in VASP, 4 runs (100 atoms): 698 to 942 s each on 16 vCPUs (AMD EPYC, Intel Xeon)."]}